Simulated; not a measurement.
{"formula": "NbCoSb", "space_group": "F-43m", "property": "Bader charges", "method": {"name": "r²SCAN, with Bader's analysis of the density", "program": "our DFT code", "known_error": "In our tests on over 100 crystals, our DFT code's and VASP's mean charges of an element differed by 0.01 e in the median, and by about 0.3 e at most, in perchlorates, where our DFT code's match a calculation with all the electrons."}, "notes": ["A Bader charge is not an oxidation state: in a salt it's usually smaller, and in an alloy it also counts how the atoms share the space.", "Our own script averages the atoms' charges, and gives any maximum of the density on a bond between two like atoms of a non-metal or metalloid to those atoms.", "Electrons between the atoms, as in an electride, count as an atom's unless the density has a maximum there.", "The values leave out spin–orbit coupling.", "The remaining notes are on the crystal's structure and ground state.", "r²SCAN puts the magnetic metals Cr, Fe and Co too low in energy beside many of their compounds, so one that has been made can seem unstable, most of all where that element is among its competing phases.", "r²SCAN can give a metal moments that are too large, or that the real one lacks, and can choose the wrong order."], "values": {"mean_charges_e": {"Nb": 1.09, "Co": -0.7, "Sb": -0.39}, "mean_basin_volumes_Å3": {"Nb": 15.5, "Co": 13.9, "Sb": 23.2}}, "structure": {"cell": {"a": 5.947}, "sites": [["Nb", "4a", 0, 0, 0], ["Co", "4c", 0.25, 0.25, 0.25], ["Sb", "4b", 0.5, 0.5, 0.5]], "relaxed_in": "r²SCAN", "starting_structure": "a calculated one from the Materials Project"}, "ground_state": {"method": "r²SCAN", "program": "our DFT code", "energy_above_hull_meV_per_atom": 159, "magnetic_order": "ferromagnetic"}, "run_times": {"this_property": ["Our DFT code, r²SCAN single point with Bader charges (3 atoms, 16×16×16 k-mesh, spin-polarised): 38 s on 4 vCPUs (AMD EPYC)."]}}